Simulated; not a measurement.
{"formula": "LaMnAsO", "space_group": "P4/nmm", "property": "Bader charges", "method": {"name": "r²SCAN, with Bader's analysis of the density", "program": "our DFT code", "known_error": "In our tests on over 100 crystals, our DFT code's and VASP's mean charges of an element differed by 0.01 e in the median, and by about 0.3 e at most, in perchlorates, where our DFT code's match a calculation with all the electrons."}, "notes": ["A Bader charge is not an oxidation state: in a salt it's usually smaller, and in an alloy it also counts how the atoms share the space.", "Our own script averages the atoms' charges, and gives any maximum of the density on a bond between two like atoms of a non-metal or metalloid to those atoms.", "The remaining notes are on the crystal's structure and ground state.", "r²SCAN can choose the wrong magnetic order, or give one to a crystal that really has none."], "caution": "The crystal's structure or ground state is in some doubt; see the notes after the results.", "structure": {"origin_choice": 2, "cell": {"a": 4.118, "c": 9.074}, "sites": [["La", "2c", 0.25, 0.25, 0.3675], ["Mn", "2a", 0.75, 0.25, 0], ["As", "2c", 0.25, 0.25, 0.835], ["O", "2b", 0.75, 0.25, 0.5]], "relaxed_in": "r²SCAN", "starting_structure": "a calculated one from the Open Quantum Materials Database"}, "values": {"mean_charges_e": {"La": 2.02, "Mn": 0.76, "As": -1.43, "O": -1.35}, "mean_basin_volumes_Å3": {"La": 20.0, "Mn": 13.9, "As": 29.5, "O": 13.5}}, "ground_state": {"method": "r²SCAN", "program": "our DFT code", "energy_above_hull_meV_per_atom": 0, "magnetic_order": "antiferromagnetic"}, "notes_on_the_results": {"notes": ["The remaining notes are on the crystal's structure and ground state.", "Without a U, the gap in r²SCAN of a compound with moments on an open d shell can be several times too narrow."]}, "run_times": {"this_property": ["Our DFT code, r²SCAN single point with Bader charges (8 atoms, 256 k-points, spin-polarised): 63 s on 4 vCPUs (AMD EPYC)."]}}